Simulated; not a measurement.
{"series": "A film of a polar (Pca2₁) fluorite-type crystal (001), 8 cation planes thick, at the polar bulk's lattice, between W(110) electrodes, with 1/2 H added for each outermost cation at the top face", "what_changes": "the film", "about": "These values are gathered from the members' own records, and the series may have further members that aren't given here. A pair of members is compared in the methods that have both. The methods disagree on it if two put it in opposite orders, each by more than any stated margin, and it's otherwise too close to tell if one is within that margin. Signs are counted likewise. A percentage is null where the mean size is within the margin. Agreement between methods doesn't show that they're right.", "quantities": [{"quantity": "the electron barrier at the top electrode, with the polarisation pointing towards it, with HSE06's band edges, in eV", "methods_and_checks": ["Each is a shorted, periodic stack at 0 K, relaxed in r²SCAN+rVV10 in VASP from one domain, with interfaces that the learned potential PET-MAD proposed. The other methods are single points on that structure. The electrodes are strained onto the film, by amounts and in cells that can differ between members. An alloy is one ordered arrangement. A stack with an electrode of pure Fe, Co or Ni has collinear spin, and any other has no spin, even if it's magnetic. A barrier is the distance from the Fermi level to the film's band edge, extrapolated to its outermost cations along the straight line of the electrostatic potential at its middle's atoms, whose slope is the field. In a polar (001) fluorite that line is fitted with a tail from each face, which falls to 31% a plane, so its field is the one that the middle would have without the faces' distortions. The values with HSE06's edges are r²SCAN+rVV10's, moved by HSE06's shift of the edge in the film's bulk, so for one bulk their changes are r²SCAN+rVV10's own. These ideal interfaces miss our marks against measured ones, which are rough, oxidised and full of defects. Our 52 barriers with HSE06's edges are a mean of 0.6 eV (28%) off, counting three that we couldn't calculate as wholly wrong, and their changes between electrodes 0.47 eV (94%), with 71% of signs right. In GaN the Fermi level always came out too near the valence band, by up to 1.2 eV. In our own tests, HSE06 in the whole stack differed from its edges alone by a mean of 0.15 eV, and by up to 0.7 (25%). An electrode twice as thick moved two stacks' barriers by up to 0.07 eV (3%), and Quantum ESPRESSO matched VASP's PBEsol barriers to a mean of 0.01 eV (under 1%). Faces of nearly the same energy can have very different barriers, and the search can miss a lower one. Between HfO₂, Hf₀.₅Zr₀.₅O₂ and ZrO₂ on one electrode, beyond the usual shift between those films, 30% of the barriers differed by over 0.25 eV (14% of their mean), and the worst by 2.5 eV, which can reverse the change on switching. So such a difference may come from the face that was found, and not from the film or electrode."], "members": [{"member": "HfO₂", "note": "Its cell has 79 Å², with an electrode strained by up to 2%. It has doubts on the k-mesh.", "HSE06's edges on r²SCAN+rVV10's line-up": 2.62}, {"member": "Hf₀.₅Zr₀.₅O₂", "note": "Its cell has 79 Å², with an electrode strained by up to 2%. It has doubts on the k-mesh.", "HSE06's edges on r²SCAN+rVV10's line-up": 2.28}, {"member": "ZrO₂", "note": "Its cell has 80 Å², with an electrode strained by up to 3%.", "HSE06's edges on r²SCAN+rVV10's line-up": 2.13}]}, {"quantity": "the electron barrier at the top electrode, with the polarisation pointing towards it, in eV", "methods_and_checks": ["Each is a shorted, periodic stack at 0 K, relaxed in r²SCAN+rVV10 in VASP from one domain, with interfaces that the learned potential PET-MAD proposed. The other methods are single points on that structure. The electrodes are strained onto the film, by amounts and in cells that can differ between members. An alloy is one ordered arrangement. A stack with an electrode of pure Fe, Co or Ni has collinear spin, and any other has no spin, even if it's magnetic. A barrier is the distance from the Fermi level to the film's band edge, extrapolated to its outermost cations along the straight line of the electrostatic potential at its middle's atoms, whose slope is the field. In a polar (001) fluorite that line is fitted with a tail from each face, which falls to 31% a plane, so its field is the one that the middle would have without the faces' distortions. These ideal interfaces miss our marks against measured ones, which are rough, oxidised and full of defects. Our 52 barriers with HSE06's edges are a mean of 0.6 eV (28%) off, counting three that we couldn't calculate as wholly wrong, and their changes between electrodes 0.47 eV (94%), with 71% of signs right. In GaN the Fermi level always came out too near the valence band, by up to 1.2 eV. In our own tests, HSE06 in the whole stack differed from its edges alone by a mean of 0.15 eV, and by up to 0.7 (25%). An electrode twice as thick moved two stacks' barriers by up to 0.07 eV (3%), and Quantum ESPRESSO matched VASP's PBEsol barriers to a mean of 0.01 eV (under 1%). Faces of nearly the same energy can have very different barriers, and the search can miss a lower one. Between HfO₂, Hf₀.₅Zr₀.₅O₂ and ZrO₂ on one electrode, beyond the usual shift between those films, 30% of the barriers differed by over 0.25 eV (14% of their mean), and the worst by 2.5 eV, which can reverse the change on switching. So such a difference may come from the face that was found, and not from the film or electrode."], "members": [{"member": "HfO₂", "note": "Its cell has 79 Å², with an electrode strained by up to 2%. It has doubts on the k-mesh.", "r²SCAN+rVV10": 2.2, "PBEsol": 1.91, "LDA": 1.82, "RPBE": 2.03, "TASK": 2.69}, {"member": "Hf₀.₅Zr₀.₅O₂", "note": "Its cell has 79 Å², with an electrode strained by up to 2%. It has doubts on the k-mesh.", "r²SCAN+rVV10": 1.86, "PBEsol": 1.61, "LDA": 1.54, "RPBE": 1.67, "TASK": 2.22}, {"member": "ZrO₂", "note": "Its cell has 80 Å², with an electrode strained by up to 3%.", "r²SCAN+rVV10": 1.72, "PBEsol": 1.46, "LDA": 1.41, "RPBE": 1.53, "TASK": 2.04}], "agreement": {"margin": 0.05, "all methods": {"on_each_member's_sign": {"agree": 3, "disagree": 0}, "on_each_pair's_order": {"agree": 3, "disagree": 0}}, "PBEsol against r²SCAN+rVV10": {"on_each_member's_sign": {"agree": 3, "disagree": 0}, "on_each_pair's_order": {"agree": 3, "disagree": 0}, "mean_difference": -0.267, "mean_absolute_difference_as_percent_of_the_mean_size": 13.8, "mean_absolute_difference_in_changes_between_members_as_percent_of_their_mean_size": 8.3}, "LDA against r²SCAN+rVV10": {"on_each_member's_sign": {"agree": 3, "disagree": 0}, "on_each_pair's_order": {"agree": 3, "disagree": 0}, "mean_difference": -0.337, "mean_absolute_difference_as_percent_of_the_mean_size": 17.5, "mean_absolute_difference_in_changes_between_members_as_percent_of_their_mean_size": 14.6}, "RPBE against r²SCAN+rVV10": {"on_each_member's_sign": {"agree": 3, "disagree": 0}, "on_each_pair's_order": {"agree": 3, "disagree": 0}, "mean_difference": -0.183, "mean_absolute_difference_as_percent_of_the_mean_size": 9.5, "mean_absolute_difference_in_changes_between_members_as_percent_of_their_mean_size": 4.2}, "TASK against r²SCAN+rVV10": {"on_each_member's_sign": {"agree": 3, "disagree": 0}, "on_each_pair's_order": {"agree": 3, "disagree": 0}, "mean_difference": 0.39, "mean_absolute_difference_as_percent_of_the_mean_size": 20.2, "mean_absolute_difference_in_changes_between_members_as_percent_of_their_mean_size": 35.4}}}, {"quantity": "the electron barrier at the top electrode, with the polarisation pointing away from it, with HSE06's band edges, in eV", "methods_and_checks": ["Each is a shorted, periodic stack at 0 K, relaxed in r²SCAN+rVV10 in VASP from one domain, with interfaces that the learned potential PET-MAD proposed. The other methods are single points on that structure. The electrodes are strained onto the film, by amounts and in cells that can differ between members. An alloy is one ordered arrangement. A stack with an electrode of pure Fe, Co or Ni has collinear spin, and any other has no spin, even if it's magnetic. A barrier is the distance from the Fermi level to the film's band edge, extrapolated to its outermost cations along the straight line of the electrostatic potential at its middle's atoms, whose slope is the field. In a polar (001) fluorite that line is fitted with a tail from each face, which falls to 31% a plane, so its field is the one that the middle would have without the faces' distortions. The values with HSE06's edges are r²SCAN+rVV10's, moved by HSE06's shift of the edge in the film's bulk, so for one bulk their changes are r²SCAN+rVV10's own. These ideal interfaces miss our marks against measured ones, which are rough, oxidised and full of defects. Our 52 barriers with HSE06's edges are a mean of 0.6 eV (28%) off, counting three that we couldn't calculate as wholly wrong, and their changes between electrodes 0.47 eV (94%), with 71% of signs right. In GaN the Fermi level always came out too near the valence band, by up to 1.2 eV. In our own tests, HSE06 in the whole stack differed from its edges alone by a mean of 0.15 eV, and by up to 0.7 (25%). An electrode twice as thick moved two stacks' barriers by up to 0.07 eV (3%), and Quantum ESPRESSO matched VASP's PBEsol barriers to a mean of 0.01 eV (under 1%). Faces of nearly the same energy can have very different barriers, and the search can miss a lower one. Between HfO₂, Hf₀.₅Zr₀.₅O₂ and ZrO₂ on one electrode, beyond the usual shift between those films, 30% of the barriers differed by over 0.25 eV (14% of their mean), and the worst by 2.5 eV, which can reverse the change on switching. So such a difference may come from the face that was found, and not from the film or electrode."], "members": [{"member": "HfO₂", "note": "Its cell has 79 Å², with an electrode strained by up to 2%. It has doubts on the k-mesh.", "HSE06's edges on r²SCAN+rVV10's line-up": 2.46}, {"member": "Hf₀.₅Zr₀.₅O₂", "note": "Its cell has 79 Å², with an electrode strained by up to 2%. It has doubts on the k-mesh.", "HSE06's edges on r²SCAN+rVV10's line-up": 2.19}, {"member": "ZrO₂", "note": "Its cell has 80 Å², with an electrode strained by up to 3%.", "HSE06's edges on r²SCAN+rVV10's line-up": 1.97}]}, {"quantity": "the electron barrier at the top electrode, with the polarisation pointing away from it, in eV", "methods_and_checks": ["Each is a shorted, periodic stack at 0 K, relaxed in r²SCAN+rVV10 in VASP from one domain, with interfaces that the learned potential PET-MAD proposed. The other methods are single points on that structure. The electrodes are strained onto the film, by amounts and in cells that can differ between members. An alloy is one ordered arrangement. A stack with an electrode of pure Fe, Co or Ni has collinear spin, and any other has no spin, even if it's magnetic. A barrier is the distance from the Fermi level to the film's band edge, extrapolated to its outermost cations along the straight line of the electrostatic potential at its middle's atoms, whose slope is the field. In a polar (001) fluorite that line is fitted with a tail from each face, which falls to 31% a plane, so its field is the one that the middle would have without the faces' distortions. These ideal interfaces miss our marks against measured ones, which are rough, oxidised and full of defects. Our 52 barriers with HSE06's edges are a mean of 0.6 eV (28%) off, counting three that we couldn't calculate as wholly wrong, and their changes between electrodes 0.47 eV (94%), with 71% of signs right. In GaN the Fermi level always came out too near the valence band, by up to 1.2 eV. In our own tests, HSE06 in the whole stack differed from its edges alone by a mean of 0.15 eV, and by up to 0.7 (25%). An electrode twice as thick moved two stacks' barriers by up to 0.07 eV (3%), and Quantum ESPRESSO matched VASP's PBEsol barriers to a mean of 0.01 eV (under 1%). Faces of nearly the same energy can have very different barriers, and the search can miss a lower one. Between HfO₂, Hf₀.₅Zr₀.₅O₂ and ZrO₂ on one electrode, beyond the usual shift between those films, 30% of the barriers differed by over 0.25 eV (14% of their mean), and the worst by 2.5 eV, which can reverse the change on switching. So such a difference may come from the face that was found, and not from the film or electrode."], "members": [{"member": "HfO₂", "note": "Its cell has 79 Å², with an electrode strained by up to 2%. It has doubts on the k-mesh.", "r²SCAN+rVV10": 2.03, "PBEsol": 1.72, "LDA": 1.66, "RPBE": 1.87, "TASK": 2.52}, {"member": "Hf₀.₅Zr₀.₅O₂", "note": "Its cell has 79 Å², with an electrode strained by up to 2%. It has doubts on the k-mesh.", "r²SCAN+rVV10": 1.77, "PBEsol": 1.5, "LDA": 1.45, "RPBE": 1.57, "TASK": 2.12}, {"member": "ZrO₂", "note": "Its cell has 80 Å², with an electrode strained by up to 3%.", "r²SCAN+rVV10": 1.56, "PBEsol": 1.3, "LDA": 1.26, "RPBE": 1.35, "TASK": 1.86}], "agreement": {"margin": 0.05, "all methods": {"on_each_member's_sign": {"agree": 3, "disagree": 0}, "on_each_pair's_order": {"agree": 3, "disagree": 0}}, "PBEsol against r²SCAN+rVV10": {"on_each_member's_sign": {"agree": 3, "disagree": 0}, "on_each_pair's_order": {"agree": 3, "disagree": 0}, "mean_difference": -0.28, "mean_absolute_difference_as_percent_of_the_mean_size": 15.7, "mean_absolute_difference_in_changes_between_members_as_percent_of_their_mean_size": 10.6}, "LDA against r²SCAN+rVV10": {"on_each_member's_sign": {"agree": 3, "disagree": 0}, "on_each_pair's_order": {"agree": 3, "disagree": 0}, "mean_difference": -0.33, "mean_absolute_difference_as_percent_of_the_mean_size": 18.5, "mean_absolute_difference_in_changes_between_members_as_percent_of_their_mean_size": 14.9}, "RPBE against r²SCAN+rVV10": {"on_each_member's_sign": {"agree": 3, "disagree": 0}, "on_each_pair's_order": {"agree": 3, "disagree": 0}, "mean_difference": -0.19, "mean_absolute_difference_as_percent_of_the_mean_size": 10.6, "mean_absolute_difference_in_changes_between_members_as_percent_of_their_mean_size": 10.6}, "TASK against r²SCAN+rVV10": {"on_each_member's_sign": {"agree": 3, "disagree": 0}, "on_each_pair's_order": {"agree": 3, "disagree": 0}, "mean_difference": 0.38, "mean_absolute_difference_as_percent_of_the_mean_size": 21.3, "mean_absolute_difference_in_changes_between_members_as_percent_of_their_mean_size": 40.4}}}, {"quantity": "the upward polarisation in the film's middle, as a share of the bulk's at the same strain, after relaxing from the upward state", "methods_and_checks": ["Each is a shorted, periodic stack at 0 K, relaxed in r²SCAN+rVV10 in VASP from one domain, with interfaces that the learned potential PET-MAD proposed. The other methods are single points on that structure. The electrodes are strained onto the film, by amounts and in cells that can differ between members. An alloy is one ordered arrangement. A stack with an electrode of pure Fe, Co or Ni has collinear spin, and any other has no spin, even if it's magnetic. The barriers' changes on switching also miss our mark. Eight are a mean of 0.7 eV (130%) from measured ones, which is worse than guessing no change. SrRuO₃'s screening length on BaTiO₃ is 2.1 and 3.4 times two measured ones. An electrode twice as thick moved two stacks' changes by 0.05 eV (14 and 10%). Faces of nearly the same energy can have very different barriers, and the search can miss a lower one. Between HfO₂, Hf₀.₅Zr₀.₅O₂ and ZrO₂ on one electrode, beyond the usual shift between those films, 30% of the barriers differed by over 0.25 eV (14% of their mean), and the worst by 2.5 eV, which can reverse the change on switching. So such a difference may come from the face that was found, and not from the film or electrode."], "members": [{"member": "HfO₂", "note": "Its cell has 79 Å², with an electrode strained by up to 2%. It has doubts on the k-mesh.", "r²SCAN+rVV10": 1.04}, {"member": "Hf₀.₅Zr₀.₅O₂", "note": "Its cell has 79 Å², with an electrode strained by up to 2%. It has doubts on the k-mesh.", "r²SCAN+rVV10": 1.05}, {"member": "ZrO₂", "note": "Its cell has 80 Å², with an electrode strained by up to 3%.", "r²SCAN+rVV10": 1.02}]}, {"quantity": "the downward polarisation in the film's middle, as a share of the bulk's at the same strain, after relaxing from the downward state", "methods_and_checks": ["Each is a shorted, periodic stack at 0 K, relaxed in r²SCAN+rVV10 in VASP from one domain, with interfaces that the learned potential PET-MAD proposed. The other methods are single points on that structure. The electrodes are strained onto the film, by amounts and in cells that can differ between members. An alloy is one ordered arrangement. A stack with an electrode of pure Fe, Co or Ni has collinear spin, and any other has no spin, even if it's magnetic. The barriers' changes on switching also miss our mark. Eight are a mean of 0.7 eV (130%) from measured ones, which is worse than guessing no change. SrRuO₃'s screening length on BaTiO₃ is 2.1 and 3.4 times two measured ones. An electrode twice as thick moved two stacks' changes by 0.05 eV (14 and 10%). Faces of nearly the same energy can have very different barriers, and the search can miss a lower one. Between HfO₂, Hf₀.₅Zr₀.₅O₂ and ZrO₂ on one electrode, beyond the usual shift between those films, 30% of the barriers differed by over 0.25 eV (14% of their mean), and the worst by 2.5 eV, which can reverse the change on switching. So such a difference may come from the face that was found, and not from the film or electrode."], "members": [{"member": "HfO₂", "note": "Its cell has 79 Å², with an electrode strained by up to 2%. It has doubts on the k-mesh.", "r²SCAN+rVV10": 1.04}, {"member": "Hf₀.₅Zr₀.₅O₂", "note": "Its cell has 79 Å², with an electrode strained by up to 2%. It has doubts on the k-mesh.", "r²SCAN+rVV10": 1.04}, {"member": "ZrO₂", "note": "Its cell has 80 Å², with an electrode strained by up to 3%.", "r²SCAN+rVV10": 1.06}]}, {"quantity": "the top electrode's electron barrier with the polarisation pointing away from it, less that with it pointing towards it, in eV", "methods_and_checks": ["Each is a shorted, periodic stack at 0 K, relaxed in r²SCAN+rVV10 in VASP from one domain, with interfaces that the learned potential PET-MAD proposed. The other methods are single points on that structure. The electrodes are strained onto the film, by amounts and in cells that can differ between members. An alloy is one ordered arrangement. A stack with an electrode of pure Fe, Co or Ni has collinear spin, and any other has no spin, even if it's magnetic. A barrier is the distance from the Fermi level to the film's band edge, extrapolated to its outermost cations along the straight line of the electrostatic potential at its middle's atoms, whose slope is the field. In a polar (001) fluorite that line is fitted with a tail from each face, which falls to 31% a plane, so its field is the one that the middle would have without the faces' distortions. A cubic electrode on a perovskite starts from one registry in both polarities, and otherwise each polarity has its own lowest interfaces. A change in their bonding can outweigh the imperfect screening, and reverse the sign. The barriers' changes on switching also miss our mark. Eight are a mean of 0.7 eV (130%) from measured ones, which is worse than guessing no change. SrRuO₃'s screening length on BaTiO₃ is 2.1 and 3.4 times two measured ones. An electrode twice as thick moved two stacks' changes by 0.05 eV (14 and 10%). Faces of nearly the same energy can have very different barriers, and the search can miss a lower one. Between HfO₂, Hf₀.₅Zr₀.₅O₂ and ZrO₂ on one electrode, beyond the usual shift between those films, 30% of the barriers differed by over 0.25 eV (14% of their mean), and the worst by 2.5 eV, which can reverse the change on switching. So such a difference may come from the face that was found, and not from the film or electrode."], "members": [{"member": "HfO₂", "note": "Its cell has 79 Å², with an electrode strained by up to 2%. It has doubts on the k-mesh.", "r²SCAN+rVV10": -0.16, "PBEsol": -0.18, "LDA": -0.16, "RPBE": -0.17, "TASK": -0.17}, {"member": "Hf₀.₅Zr₀.₅O₂", "note": "Its cell has 79 Å², with an electrode strained by up to 2%. It has doubts on the k-mesh.", "r²SCAN+rVV10": -0.09, "PBEsol": -0.11, "LDA": -0.1, "RPBE": -0.1, "TASK": -0.1}, {"member": "ZrO₂", "note": "Its cell has 80 Å², with an electrode strained by up to 3%.", "r²SCAN+rVV10": -0.16, "PBEsol": -0.17, "LDA": -0.16, "RPBE": -0.18, "TASK": -0.18}], "agreement": {"margin": 0.05, "all methods": {"on_each_member's_sign": {"agree": 3, "disagree": 0}, "on_each_pair's_order": {"agree": 2, "disagree": 0, "too_close_to_tell": 1}}, "PBEsol against r²SCAN+rVV10": {"on_each_member's_sign": {"agree": 3, "disagree": 0}, "on_each_pair's_order": {"agree": 2, "disagree": 0, "too_close_to_tell": 1}, "mean_difference": -0.0167, "mean_absolute_difference_as_percent_of_the_mean_size": 12.2, "mean_absolute_difference_in_changes_between_members_as_percent_of_their_mean_size": null}, "LDA against r²SCAN+rVV10": {"on_each_member's_sign": {"agree": 3, "disagree": 0}, "on_each_pair's_order": {"agree": 2, "disagree": 0, "too_close_to_tell": 1}, "mean_difference": -0.00333, "mean_absolute_difference_as_percent_of_the_mean_size": 2.4, "mean_absolute_difference_in_changes_between_members_as_percent_of_their_mean_size": null}, "RPBE against r²SCAN+rVV10": {"on_each_member's_sign": {"agree": 3, "disagree": 0}, "on_each_pair's_order": {"agree": 2, "disagree": 0, "too_close_to_tell": 1}, "mean_difference": -0.0133, "mean_absolute_difference_as_percent_of_the_mean_size": 9.8, "mean_absolute_difference_in_changes_between_members_as_percent_of_their_mean_size": null}, "TASK against r²SCAN+rVV10": {"on_each_member's_sign": {"agree": 3, "disagree": 0}, "on_each_pair's_order": {"agree": 2, "disagree": 0, "too_close_to_tell": 1}, "mean_difference": -0.0133, "mean_absolute_difference_as_percent_of_the_mean_size": 9.8, "mean_absolute_difference_in_changes_between_members_as_percent_of_their_mean_size": null}}}, {"quantity": "the top electrode's effective screening length, in Å", "methods_and_checks": ["Each is a shorted, periodic stack at 0 K, relaxed in r²SCAN+rVV10 in VASP from one domain, with interfaces that the learned potential PET-MAD proposed. The other methods are single points on that structure. The electrodes are strained onto the film, by amounts and in cells that can differ between members. An alloy is one ordered arrangement. A stack with an electrode of pure Fe, Co or Ni has collinear spin, and any other has no spin, even if it's magnetic. A barrier is the distance from the Fermi level to the film's band edge, extrapolated to its outermost cations along the straight line of the electrostatic potential at its middle's atoms, whose slope is the field. In a polar (001) fluorite that line is fitted with a tail from each face, which falls to 31% a plane, so its field is the one that the middle would have without the faces' distortions. The effective screening length is ε₀ times the barrier's change on switching, over the displacement field's. A cubic electrode on a perovskite starts from one registry in both polarities, and otherwise each polarity has its own lowest interfaces. A change in their bonding can outweigh the imperfect screening, and reverse the sign. The barriers' changes on switching also miss our mark. Eight are a mean of 0.7 eV (130%) from measured ones, which is worse than guessing no change. SrRuO₃'s screening length on BaTiO₃ is 2.1 and 3.4 times two measured ones. An electrode twice as thick moved two stacks' changes by 0.05 eV (14 and 10%). Faces of nearly the same energy can have very different barriers, and the search can miss a lower one. Between HfO₂, Hf₀.₅Zr₀.₅O₂ and ZrO₂ on one electrode, beyond the usual shift between those films, 30% of the barriers differed by over 0.25 eV (14% of their mean), and the worst by 2.5 eV, which can reverse the change on switching. So such a difference may come from the face that was found, and not from the film or electrode."], "members": [{"member": "HfO₂", "note": "Its cell has 79 Å², with an electrode strained by up to 2%. It has doubts on the k-mesh.", "r²SCAN+rVV10": -0.012}, {"member": "Hf₀.₅Zr₀.₅O₂", "note": "Its cell has 79 Å², with an electrode strained by up to 2%. It has doubts on the k-mesh.", "r²SCAN+rVV10": -0.007}, {"member": "ZrO₂", "note": "Its cell has 80 Å², with an electrode strained by up to 3%.", "r²SCAN+rVV10": -0.013}]}, {"quantity": "the built-in voltage, as the top's electron barrier less the bottom's at no displacement field, in V", "methods_and_checks": ["Each is a shorted, periodic stack at 0 K, relaxed in r²SCAN+rVV10 in VASP from one domain, with interfaces that the learned potential PET-MAD proposed. The other methods are single points on that structure. The electrodes are strained onto the film, by amounts and in cells that can differ between members. An alloy is one ordered arrangement. A stack with an electrode of pure Fe, Co or Ni has collinear spin, and any other has no spin, even if it's magnetic. A barrier is the distance from the Fermi level to the film's band edge, extrapolated to its outermost cations along the straight line of the electrostatic potential at its middle's atoms, whose slope is the field. In a polar (001) fluorite that line is fitted with a tail from each face, which falls to 31% a plane, so its field is the one that the middle would have without the faces' distortions. The four built-in voltages that we checked against measurements were a mean of 1.3 V (about 190%) off, and two had the wrong sign. Faces of nearly the same energy can have very different barriers, and the search can miss a lower one. Between HfO₂, Hf₀.₅Zr₀.₅O₂ and ZrO₂ on one electrode, beyond the usual shift between those films, 30% of the barriers differed by over 0.25 eV (14% of their mean), and the worst by 2.5 eV, which can reverse the change on switching. So such a difference may come from the face that was found, and not from the film or electrode."], "members": [{"member": "HfO₂", "note": "Its cell has 79 Å², with an electrode strained by up to 2%. It has doubts on the k-mesh.", "r²SCAN+rVV10": 0.01, "PBEsol": 0.01, "LDA": 0.01, "RPBE": 0.01, "TASK": 0.01}, {"member": "Hf₀.₅Zr₀.₅O₂", "note": "Its cell has 79 Å², with an electrode strained by up to 2%. It has doubts on the k-mesh.", "r²SCAN+rVV10": 0.02, "PBEsol": 0.02, "LDA": 0.02, "RPBE": 0.02, "TASK": 0.03}, {"member": "ZrO₂", "note": "Its cell has 80 Å², with an electrode strained by up to 3%.", "r²SCAN+rVV10": -0.1, "PBEsol": -0.09, "LDA": -0.09, "RPBE": -0.09, "TASK": -0.11}], "agreement": {"margin": 0.05, "all methods": {"on_each_member's_sign": {"agree": 1, "disagree": 0, "too_close_to_tell": 2}, "on_each_pair's_order": {"agree": 2, "disagree": 0, "too_close_to_tell": 1}}, "PBEsol against r²SCAN+rVV10": {"on_each_member's_sign": {"agree": 1, "disagree": 0, "too_close_to_tell": 2}, "on_each_pair's_order": {"agree": 2, "disagree": 0, "too_close_to_tell": 1}, "mean_difference": 0.00333, "mean_absolute_difference_as_percent_of_the_mean_size": null, "mean_absolute_difference_in_changes_between_members_as_percent_of_their_mean_size": 8.3}, "LDA against r²SCAN+rVV10": {"on_each_member's_sign": {"agree": 1, "disagree": 0, "too_close_to_tell": 2}, "on_each_pair's_order": {"agree": 2, "disagree": 0, "too_close_to_tell": 1}, "mean_difference": 0.00333, "mean_absolute_difference_as_percent_of_the_mean_size": null, "mean_absolute_difference_in_changes_between_members_as_percent_of_their_mean_size": 8.3}, "RPBE against r²SCAN+rVV10": {"on_each_member's_sign": {"agree": 1, "disagree": 0, "too_close_to_tell": 2}, "on_each_pair's_order": {"agree": 2, "disagree": 0, "too_close_to_tell": 1}, "mean_difference": 0.00333, "mean_absolute_difference_as_percent_of_the_mean_size": null, "mean_absolute_difference_in_changes_between_members_as_percent_of_their_mean_size": 8.3}, "TASK against r²SCAN+rVV10": {"on_each_member's_sign": {"agree": 1, "disagree": 0, "too_close_to_tell": 2}, "on_each_pair's_order": {"agree": 2, "disagree": 0, "too_close_to_tell": 1}, "mean_difference": 0.0, "mean_absolute_difference_as_percent_of_the_mean_size": null, "mean_absolute_difference_in_changes_between_members_as_percent_of_their_mean_size": 16.7}}}, {"quantity": "the energy polarised upwards less downwards, in J/m²", "methods_and_checks": ["Each is a shorted, periodic stack at 0 K, relaxed in r²SCAN+rVV10 in VASP from one domain, with interfaces that the learned potential PET-MAD proposed. The other methods are single points on that structure. The electrodes are strained onto the film, by amounts and in cells that can differ between members. An alloy is one ordered arrangement. A stack with an electrode of pure Fe, Co or Ni has collinear spin, and any other has no spin, even if it's magnetic. These energies have no measured values to be checked against. Faces of nearly the same energy can have very different barriers, and the search can miss a lower one. Between HfO₂, Hf₀.₅Zr₀.₅O₂ and ZrO₂ on one electrode, beyond the usual shift between those films, 30% of the barriers differed by over 0.25 eV (14% of their mean), and the worst by 2.5 eV, which can reverse the change on switching. So such a difference may come from the face that was found, and not from the film or electrode."], "members": [{"member": "HfO₂", "note": "Its cell has 79 Å², with an electrode strained by up to 2%. It has doubts on the k-mesh.", "r²SCAN+rVV10": -0.11, "PBEsol": -0.11, "LDA": -0.11, "RPBE": -0.09}, {"member": "Hf₀.₅Zr₀.₅O₂", "note": "Its cell has 79 Å², with an electrode strained by up to 2%. It has doubts on the k-mesh.", "r²SCAN+rVV10": -0.13, "PBEsol": -0.12, "LDA": -0.13, "RPBE": -0.11}, {"member": "ZrO₂", "note": "Its cell has 80 Å², with an electrode strained by up to 3%.", "r²SCAN+rVV10": -0.11, "PBEsol": -0.09, "LDA": -0.1, "RPBE": -0.1}], "agreement": {"margin": 0.03, "all methods": {"on_each_member's_sign": {"agree": 3, "disagree": 0}, "on_each_pair's_order": {"agree": 0, "disagree": 0, "too_close_to_tell": 3}}, "PBEsol against r²SCAN+rVV10": {"on_each_member's_sign": {"agree": 3, "disagree": 0}, "on_each_pair's_order": {"agree": 0, "disagree": 0, "too_close_to_tell": 3}, "mean_difference": 0.01, "mean_absolute_difference_as_percent_of_the_mean_size": 8.6, "mean_absolute_difference_in_changes_between_members_as_percent_of_their_mean_size": null}, "LDA against r²SCAN+rVV10": {"on_each_member's_sign": {"agree": 3, "disagree": 0}, "on_each_pair's_order": {"agree": 0, "disagree": 0, "too_close_to_tell": 3}, "mean_difference": 0.00333, "mean_absolute_difference_as_percent_of_the_mean_size": 2.9, "mean_absolute_difference_in_changes_between_members_as_percent_of_their_mean_size": null}, "RPBE against r²SCAN+rVV10": {"on_each_member's_sign": {"agree": 3, "disagree": 0}, "on_each_pair's_order": {"agree": 0, "disagree": 0, "too_close_to_tell": 3}, "mean_difference": 0.0167, "mean_absolute_difference_as_percent_of_the_mean_size": 14.3, "mean_absolute_difference_in_changes_between_members_as_percent_of_their_mean_size": null}}}, {"quantity": "the energy of the change, with the film polarised upwards, in eV for each atom or OH added, removed or replaced, against the gases' molecules", "methods_and_checks": ["Each is a shorted, periodic stack at 0 K, relaxed in r²SCAN+rVV10 in VASP from one domain, with interfaces that the learned potential PET-MAD proposed. The other methods are single points on that structure. The electrodes are strained onto the film, by amounts and in cells that can differ between members. An alloy is one ordered arrangement. A stack with an electrode of pure Fe, Co or Ni has collinear spin, and any other has no spin, even if it's magnetic. These energies have no measured values to be checked against. Faces of nearly the same energy can have very different barriers, and the search can miss a lower one. Between HfO₂, Hf₀.₅Zr₀.₅O₂ and ZrO₂ on one electrode, beyond the usual shift between those films, 30% of the barriers differed by over 0.25 eV (14% of their mean), and the worst by 2.5 eV, which can reverse the change on switching. So such a difference may come from the face that was found, and not from the film or electrode."], "members": [{"member": "HfO₂", "note": "Its cell has 79 Å², with an electrode strained by up to 2%. It has doubts on the k-mesh.", "r²SCAN+rVV10": -0.71, "PBEsol": -0.71, "LDA": -0.85, "RPBE": -0.41}, {"member": "Hf₀.₅Zr₀.₅O₂", "note": "Its cell has 79 Å², with an electrode strained by up to 2%. It has doubts on the k-mesh.", "r²SCAN+rVV10": -0.67, "PBEsol": -0.68, "LDA": -0.82, "RPBE": -0.39}, {"member": "ZrO₂", "note": "Its cell has 80 Å², with an electrode strained by up to 3%.", "r²SCAN+rVV10": -0.7, "PBEsol": -0.7, "LDA": -0.85, "RPBE": -0.41}], "agreement": {"margin": 0.05, "all methods": {"on_each_member's_sign": {"agree": 3, "disagree": 0}, "on_each_pair's_order": {"agree": 0, "disagree": 0, "too_close_to_tell": 3}}, "PBEsol against r²SCAN+rVV10": {"on_each_member's_sign": {"agree": 3, "disagree": 0}, "on_each_pair's_order": {"agree": 0, "disagree": 0, "too_close_to_tell": 3}, "mean_difference": -0.00333, "mean_absolute_difference_as_percent_of_the_mean_size": 0.5, "mean_absolute_difference_in_changes_between_members_as_percent_of_their_mean_size": null}, "LDA against r²SCAN+rVV10": {"on_each_member's_sign": {"agree": 3, "disagree": 0}, "on_each_pair's_order": {"agree": 0, "disagree": 0, "too_close_to_tell": 3}, "mean_difference": -0.147, "mean_absolute_difference_as_percent_of_the_mean_size": 21.2, "mean_absolute_difference_in_changes_between_members_as_percent_of_their_mean_size": null}, "RPBE against r²SCAN+rVV10": {"on_each_member's_sign": {"agree": 3, "disagree": 0}, "on_each_pair's_order": {"agree": 0, "disagree": 0, "too_close_to_tell": 3}, "mean_difference": 0.29, "mean_absolute_difference_as_percent_of_the_mean_size": 41.8, "mean_absolute_difference_in_changes_between_members_as_percent_of_their_mean_size": null}}}, {"quantity": "the energy of the change, with the film polarised downwards, in eV for each atom or OH added, removed or replaced, against the gases' molecules", "methods_and_checks": ["Each is a shorted, periodic stack at 0 K, relaxed in r²SCAN+rVV10 in VASP from one domain, with interfaces that the learned potential PET-MAD proposed. The other methods are single points on that structure. The electrodes are strained onto the film, by amounts and in cells that can differ between members. An alloy is one ordered arrangement. A stack with an electrode of pure Fe, Co or Ni has collinear spin, and any other has no spin, even if it's magnetic. These energies have no measured values to be checked against. Faces of nearly the same energy can have very different barriers, and the search can miss a lower one. Between HfO₂, Hf₀.₅Zr₀.₅O₂ and ZrO₂ on one electrode, beyond the usual shift between those films, 30% of the barriers differed by over 0.25 eV (14% of their mean), and the worst by 2.5 eV, which can reverse the change on switching. So such a difference may come from the face that was found, and not from the film or electrode."], "members": [{"member": "HfO₂", "note": "Its cell has 79 Å², with an electrode strained by up to 2%. It has doubts on the k-mesh.", "r²SCAN+rVV10": -0.53, "PBEsol": -0.53, "LDA": -0.67, "RPBE": -0.27}, {"member": "Hf₀.₅Zr₀.₅O₂", "note": "Its cell has 79 Å², with an electrode strained by up to 2%. It has doubts on the k-mesh.", "r²SCAN+rVV10": -0.46, "PBEsol": -0.48, "LDA": -0.61, "RPBE": -0.2}, {"member": "ZrO₂", "note": "Its cell has 80 Å², with an electrode strained by up to 3%.", "r²SCAN+rVV10": -0.52, "PBEsol": -0.55, "LDA": -0.69, "RPBE": -0.24}], "agreement": {"margin": 0.05, "all methods": {"on_each_member's_sign": {"agree": 3, "disagree": 0}, "on_each_pair's_order": {"agree": 0, "disagree": 0, "too_close_to_tell": 3}}, "PBEsol against r²SCAN+rVV10": {"on_each_member's_sign": {"agree": 3, "disagree": 0}, "on_each_pair's_order": {"agree": 1, "disagree": 0, "too_close_to_tell": 2}, "mean_difference": -0.0167, "mean_absolute_difference_as_percent_of_the_mean_size": 3.3, "mean_absolute_difference_in_changes_between_members_as_percent_of_their_mean_size": null}, "LDA against r²SCAN+rVV10": {"on_each_member's_sign": {"agree": 3, "disagree": 0}, "on_each_pair's_order": {"agree": 2, "disagree": 0, "too_close_to_tell": 1}, "mean_difference": -0.153, "mean_absolute_difference_as_percent_of_the_mean_size": 30.5, "mean_absolute_difference_in_changes_between_members_as_percent_of_their_mean_size": null}, "RPBE against r²SCAN+rVV10": {"on_each_member's_sign": {"agree": 3, "disagree": 0}, "on_each_pair's_order": {"agree": 1, "disagree": 0, "too_close_to_tell": 2}, "mean_difference": 0.267, "mean_absolute_difference_as_percent_of_the_mean_size": 53.0, "mean_absolute_difference_in_changes_between_members_as_percent_of_their_mean_size": null}}}]}